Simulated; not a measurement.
{"property": "hyperfine couplings of a paramagnetic defect, as ESR and ENDOR would see them", "host": "wurtzite GaN", "formula": "GaN", "defect": "Cd on a site of Ga next to Cd on a site of Ga", "symbol": "Cd_Ga–Cd_Ga", "charge": 0, "spin_S": "1", "method": "Every coupling is calculated by DFT, and not measured, in the plane-wave PAW program VASP 6.6.1 (a patched build), with the tensors as in Szász, Hornos, Marsman and Gali (Phys. Rev. B 88, 075202). Each is under its method's name: the screened hybrid HSE06; DD-PBE0, an unscreened hybrid with a share of 1/ε∞ = 0.184 of exact exchange (with ε∞ from r²SCAN in our DFT code); the meta-GGA r²SCAN; or the GGA PBEsol. With less exact exchange a trapped carrier tends to spread further. The cell has 156 sites, on r²SCAN's lattice from our DFT code, with the Γ point alone, a cutoff of 405 eV and the PAW files Cd_GW, Ga_d_GW and N. The starting structure and the spin came from an earlier search over sites, shapes and spins, in r²SCAN and HSE06 in our DFT code. HSE06 relaxed it at that spin, aiming at forces under 0.05 eV/Å. Each method was then made self-consistent at that one structure and spin, from HSE06's orbitals. To show the one k-point's error, which is probably smaller in the hybrids, PBEsol was also run on a 2×2×2 Monkhorst–Pack mesh. The contact term includes VASP's perturbative term for the core's polarisation at N, which VASP finds with a GGA's potential in every method. It leaves out the frozen core's polarisation at Cd and Ga. No zero-field splitting is given, since this method can't give one for spins on heavier atoms or on separate anions. The calculation is scalar-relativistic, with no spin–orbit coupling, and so has no g shift and no orbital term. It has no vibrations either. Nuclear spins, moments and abundances are from EasySpin's table, after Stone (IAEA INDC(NDS)-0658 and 0650).", "lab_check": "For nuclei other than transition-metal guests' own, the method passed its check against 73 measured couplings of 45 centres: HSE06's median error in a coupling's size was 7%, with 65 within 30%. DD-PBE0's was 7%, r²SCAN's 10% and PBEsol's 19%. HSE06's median error in 16 measured quadrupole couplings' sizes was 8%, and 58 of 71 centres had the point group of their source's model. Signs weren't checked, and many of the measured values were read from abstracts or from others' tables. Another 8 measured centres have no finished calculation.", "known_error": "In tests in HSE06 on a few centres, the largest coupling of the atom with the most spin changed by up to 7% in a cell twice as large (5 centres, in SiC, AlN, Si₃N₄ and HfO₂), by up to 3% with a higher cutoff and finer grids (9 centres), and by under 1% when relaxed further (10). In the first two of those tests, weaker couplings changed by up to 11% and 6%. All of those were at the Γ point. For five more centres in smaller cells of InGaZnO₄, In₂O₃ and ZnO, three of them at a mean-value point, the higher cutoff and finer grids changed none by over 4%. In narrower gaps the spin reaches further, and the errors are larger: for Se⁺ in Si, in PBEsol, 512 sites on a mesh changed the nearest Si's coupling by about 20%, and a weaker one by over a factor of two. Each PAW file was tested on a few small radicals or free ions, against all-electron X2C in PySCF in the same functional, with the coupling's operator by our own code. Each isotope below has VASP's error in a for the worst test with s-like spin, and for the worst with pure p or d spin, whose a comes from polarisation alone, where there was such a test. Those errors are percentages of the all-electron HSE06 value, and a positive one lies on the side away from zero. With p or d spin, much of r²SCAN's and PBEsol's difference from HSE06 in a is this error in the core's treatment, so b and the atoms' spins compare the functionals more fairly. The field gradients weren't tested in that way. Quadrupole couplings of B, Zn, Ga, Ge and In may be somewhat off. Searching 61 defects again, with three times the random moves, found a lower state at 7 of their 183 stable charges (4%).", "definitions": "Couplings are for H = S·A·I, with the state's whole spin S, and include the sign of the isotope's magnetic moment. The isotropic part a is the contact term. The axial part b is half of the dipolar principal value of largest size, so an axial tensor has a + 2b along its axis and a − b across it. At g = 2, 28.0 MHz splits a line by 1 mT. Vzz is the electric field gradient's principal value of largest size, and η is |Vxx − Vyy|/|Vzz|. In the methods other than HSE06, b and Vzz are from the principal values whose axes lie nearest to HSE06's. An atom's spin is the net spin, in electrons, of all the space that is nearer to it than to any other atom, so a vacancy's is shared among its neighbours. The parts by angular momentum are those within its PAW sphere, which misses much of a diffuse orbital and can take in some of a neighbour's. Places are in Å from the defect's middle. They and the axes are in the Cartesian frame of the primitive cell below. A small v is a vacancy.", "notes": ["Another state, with S = 0, was close in energy or lower, and its relaxation in VASP didn't finish, so it may be the ground state."], "structure_in_HSE06": {"in_words": "One Cd lies on a 4-fold site of Ga, with 4 N at 2.11 to 2.19 Å. One Cd lies on a 4-fold site of Ga, with 4 N at 2.15 to 2.20 Å. Those two atoms are 3.16 Å apart.", "atoms_as_element_x_y_z_spin": ["Cd 0.78 -0.45 -1.30 0.06", "Cd -0.78 0.45 1.30 0.03", "N -0.94 0.55 -2.00 0.05", "N 1.08 -0.62 0.82 0.59", "N -0.73 2.48 0.58 0.02", "N -2.51 -0.60 0.58 0.02", "N -0.71 0.41 3.46 0.12", "N 0.88 -2.52 -1.98 0.32", "N 2.63 0.51 -1.99 0.32"]}, "spin_on_all_atoms_by_element": {"HSE06": {"Cd": 0.09, "Ga": -0.06, "N": 1.97}, "DD-PBE0": {"Cd": 0.09, "Ga": -0.05, "N": 1.96}, "r²SCAN": {"Cd": 0.09, "Ga": -0.05, "N": 1.96}, "PBEsol": {"Cd": 0.1, "Ga": 0.01, "N": 1.88}, "PBEsol on the mesh": {"Cd": 0.12, "Ga": 0.02, "N": 1.86}}, "isotopes": {"¹¹¹Cd": {"I": "1/2", "γ/2π_MHz/T": -9.069, "natural_abundance_percent": 12.8, "tests_on_radicals": {"with s-like spin": {"all_electron_a_in_HSE06_MHz": -3658, "VASP's_error_percent": {"HSE06": -2, "r²SCAN": -4, "PBEsol": 2}}, "VASP's_error_in_b_in_HSE06_percent": 3}}, "⁶⁹Ga": {"I": "3/2", "γ/2π_MHz/T": 10.248, "Q_barn": 0.171, "natural_abundance_percent": 60.108, "tests_on_radicals": {"with s-like spin": {"all_electron_a_in_HSE06_MHz": 1783, "VASP's_error_percent": {"HSE06": -1, "r²SCAN": -3, "PBEsol": 0}}, "with pure p spin": {"all_electron_a_in_HSE06_MHz": -310, "VASP's_error_percent": {"HSE06": 22, "r²SCAN": 31, "PBEsol": 5}}, "VASP's_error_in_b_in_HSE06_percent": -2}}, "¹⁴N": {"I": "1", "γ/2π_MHz/T": 3.078, "Q_barn": 0.02044, "natural_abundance_percent": 99.632, "tests_on_radicals": {"with s-like spin": {"all_electron_a_in_HSE06_MHz": 127, "VASP's_error_percent": {"HSE06": 2, "r²SCAN": 13, "PBEsol": 5}}, "with pure p spin": {"all_electron_a_in_HSE06_MHz": 26.2, "VASP's_error_percent": {"HSE06": 6, "r²SCAN": 67, "PBEsol": 22}}, "VASP's_error_in_b_in_HSE06_percent": 3}}}, "about_the_shells": "No symmetry was imposed on the runs. The approximate point group has those of the crystal's operations that keep the nearby atoms within 0.07 Å (0.2 Å in a flexible network, if its bonds match), and the main spins and their couplings within 15%, in HSE06 or on a mesh if one was run. Spins and tensors are averaged over it, since the supercell and its k-point often have less symmetry than the defect. Where they split like nuclei by more than that, the group found is too low. A shell is the nuclei of one element that lie about as far from the defect's middle and whose principal values match within about 5% of the largest, by symmetry or by chance. Its values are their mean, and its place, neighbours and axis are those of one of them. Only the defect's own atoms, those with the most spin and the most strongly coupled are given, and none that lies nearly as close to the defect's image in the next cell. The values are for one frozen structure, whose spin can be gathered on fewer atoms than ESR finds. A real centre that hops or tunnels between like distortions shows their average, and one on another of the host's sites may differ.", "approximate_point_group": "Cs", "shells": [{"nucleus": "¹¹¹Cd", "count": 1, "role": "the defect's own", "place_Å": "0.78 -0.45 -1.30", "from_the_nearest_atom_with_the_most_spin_Å": 2.15, "neighbours": "4 N at 2.11 to 2.19 Å", "spin_on_each_atom": {"HSE06": 0.057, "DD-PBE0": 0.057, "r²SCAN": 0.053, "PBEsol": 0.059, "PBEsol on the mesh": 0.066}, "spin_in_its_sphere_in_HSE06": {"s": -0.025, "p": 0.025, "d": 0.068, "f": 0.006}, "isotropic_a_MHz": {"HSE06": 332, "DD-PBE0": 267, "r²SCAN": 195, "PBEsol": 111, "PBEsol on the mesh": 124}, "axial_b_MHz": {"HSE06": 11.6, "DD-PBE0": 9.52, "r²SCAN": 6.46, "PBEsol": 4.27, "PBEsol on the mesh": 4.2}, "principal_values_in_HSE06_MHz": [355, 329, 312], "axis_of_b_in_HSE06": "0.86 -0.49 0.16"}, {"nucleus": "¹¹¹Cd", "count": 1, "role": "the defect's own", "place_Å": "-0.78 0.45 1.30", "from_the_nearest_atom_with_the_most_spin_Å": 2.2, "neighbours": "4 N at 2.15 to 2.20 Å", "spin_on_each_atom": {"HSE06": 0.034, "DD-PBE0": 0.037, "r²SCAN": 0.04, "PBEsol": 0.046, "PBEsol on the mesh": 0.05}, "spin_in_its_sphere_in_HSE06": {"s": -0.012, "p": 0.016, "d": 0.037, "f": 0.003}, "isotropic_a_MHz": {"HSE06": 161, "DD-PBE0": 155, "r²SCAN": 146, "PBEsol": 86.8, "PBEsol on the mesh": 94.5}, "axial_b_MHz": {"HSE06": -15.6, "DD-PBE0": -14.3, "r²SCAN": -11.2, "PBEsol": -9.48, "PBEsol on the mesh": -9.88}, "principal_values_in_HSE06_MHz": [181, 171, 130], "axis_of_b_in_HSE06": "0.78 -0.45 -0.43"}, {"nucleus": "⁶⁹Ga", "count": 2, "place_Å": "0.89 -2.43 1.37", "from_the_nearest_atom_with_the_most_spin_Å": 1.9, "neighbours": "4 N at 1.90 to 1.95 Å", "spin_on_each_atom": {"HSE06": -0.004, "DD-PBE0": -0.003, "r²SCAN": -0.004, "PBEsol": 0.002, "PBEsol on the mesh": 0.002}, "spin_in_its_sphere_in_HSE06": {"s": -0.005, "p": -0.008, "d": 0.009}, "isotropic_a_MHz": {"HSE06": -45.0, "DD-PBE0": -42.4, "r²SCAN": -42.8, "PBEsol": -29.3, "PBEsol on the mesh": -30.9}, "axial_b_MHz": {"HSE06": -0.56, "DD-PBE0": -0.65, "r²SCAN": -0.59, "PBEsol": -0.91, "PBEsol on the mesh": -0.96}, "principal_values_in_HSE06_MHz": [-46.1, -45.0, -43.9], "quadrupole_coupling_eQVzz/h_MHz": {"HSE06": 7.27, "DD-PBE0": 7.13, "r²SCAN": 6.98, "PBEsol": 7.06, "PBEsol on the mesh": 6.85}, "η_in_HSE06": 0.3}, {"nucleus": "⁶⁹Ga", "count": 2, "place_Å": "2.45 2.30 -1.27", "from_the_nearest_atom_with_the_most_spin_Å": 3.84, "neighbours": "4 N at 1.94 to 1.95 Å", "spin_on_each_atom": {"HSE06": -0.002, "DD-PBE0": -0.002, "r²SCAN": -0.002, "PBEsol": 0.001, "PBEsol on the mesh": 0.001}, "spin_in_its_sphere_in_HSE06": {"s": -0.004, "p": -0.003, "d": 0.007}, "isotropic_a_MHz": {"HSE06": -40.9, "DD-PBE0": -34.9, "r²SCAN": -29.2, "PBEsol": -18.7, "PBEsol on the mesh": -18.3}, "axial_b_MHz": {"HSE06": 1.35, "DD-PBE0": 1.16, "r²SCAN": 0.79, "PBEsol": 0.79, "PBEsol on the mesh": 0.74}, "principal_values_in_HSE06_MHz": [-42.8, -41.7, -38.2], "axis_of_b_in_HSE06": "0.20 0.96 0.21", "quadrupole_coupling_eQVzz/h_MHz": {"HSE06": 7.26, "DD-PBE0": 6.43, "r²SCAN": 5.34, "PBEsol": 5.12, "PBEsol on the mesh": 4.93}, "η_in_HSE06": 0.64}, {"nucleus": "¹⁴N", "count": 1, "role": "the one with the most spin in HSE06", "place_Å": "1.08 -0.62 0.82", "neighbours": "2 Ga at 1.90 Å and 2 Cd at 2.15 to 2.20 Å", "spin_on_each_atom": {"HSE06": 0.592, "DD-PBE0": 0.552, "r²SCAN": 0.495, "PBEsol": 0.389, "PBEsol on the mesh": 0.418}, "spin_in_its_sphere_in_HSE06": {"s": 0.015, "p": 0.404}, "isotropic_a_MHz": {"HSE06": 9.92, "DD-PBE0": 8.62, "r²SCAN": 16.4, "PBEsol": 5.72, "PBEsol on the mesh": 6.15}, "core's_part_of_a_in_HSE06_MHz": -14.8, "axial_b_MHz": {"HSE06": 13.4, "DD-PBE0": 12.3, "r²SCAN": 11.0, "PBEsol": 7.93, "PBEsol on the mesh": 8.04}, "principal_values_in_HSE06_MHz": [36.6, -4.52, -2.37], "axis_of_b_in_HSE06": "-0.57 0.33 0.76", "quadrupole_coupling_eQVzz/h_MHz": {"HSE06": 3.85, "DD-PBE0": 3.46, "r²SCAN": 2.83, "PBEsol": 1.88, "PBEsol on the mesh": 1.91}, "η_in_HSE06": 0.37}, {"nucleus": "⁶⁹Ga", "count": 2, "place_Å": "0.87 -2.35 -3.91", "from_the_nearest_atom_with_the_most_spin_Å": 5.04, "neighbours": "4 N at 1.94 to 1.95 Å", "spin_on_each_atom": {"HSE06": -0.003, "DD-PBE0": -0.002, "r²SCAN": -0.001, "PBEsol": 0.001, "PBEsol on the mesh": 0.001}, "spin_in_its_sphere_in_HSE06": {"s": -0.004, "p": -0.005, "d": 0.006}, "isotropic_a_MHz": {"HSE06": -31.7, "DD-PBE0": -27.5, "r²SCAN": -24.9, "PBEsol": -16.5, "PBEsol on the mesh": -15.2}, "axial_b_MHz": {"HSE06": 0.6, "DD-PBE0": 0.61, "r²SCAN": 0.56, "PBEsol": 0.6, "PBEsol on the mesh": 0.66}, "principal_values_in_HSE06_MHz": [-32.7, -31.9, -30.5], "axis_of_b_in_HSE06": "0.10 -0.64 0.76", "quadrupole_coupling_eQVzz/h_MHz": {"HSE06": 5.57, "DD-PBE0": 4.94, "r²SCAN": 4.36, "PBEsol": 4.26, "PBEsol on the mesh": 4.32}, "η_in_HSE06": 0.55}, {"nucleus": "⁶⁹Ga", "count": 2, "place_Å": "2.48 -3.29 -1.27", "from_the_nearest_atom_with_the_most_spin_Å": 3.67, "neighbours": "4 N at 1.92 to 1.95 Å", "spin_on_each_atom": {"HSE06": -0.006, "DD-PBE0": -0.005, "r²SCAN": -0.004, "PBEsol": -0.001, "PBEsol on the mesh": -0.001}, "spin_in_its_sphere_in_HSE06": {"s": -0.004, "p": -0.006, "d": 0.005}, "isotropic_a_MHz": {"HSE06": -31.4, "DD-PBE0": -27.6, "r²SCAN": -25.8, "PBEsol": -18.3, "PBEsol on the mesh": -17.7}, "axial_b_MHz": {"HSE06": 0.46, "DD-PBE0": 0.47, "r²SCAN": 0.49, "PBEsol": 0.47, "PBEsol on the mesh": 0.47}, "principal_values_in_HSE06_MHz": [-32.2, -31.5, -30.5], "axis_of_b_in_HSE06": "-0.22 0.93 0.30", "quadrupole_coupling_eQVzz/h_MHz": {"HSE06": -5.6, "DD-PBE0": -5.89, "r²SCAN": -6.46, "PBEsol": -6.67, "PBEsol on the mesh": -6.36}, "η_in_HSE06": 0.47}, {"nucleus": "¹⁴N", "count": 2, "place_Å": "0.88 -2.52 -1.98", "from_the_nearest_atom_with_the_most_spin_Å": 3.39, "neighbours": "3 Ga at 1.92 to 1.94 Å and 1 Cd at 2.18 Å", "spin_on_each_atom": {"HSE06": 0.319, "DD-PBE0": 0.269, "r²SCAN": 0.207, "PBEsol": 0.174, "PBEsol on the mesh": 0.184}, "spin_in_its_sphere_in_HSE06": {"s": 0.009, "p": 0.224}, "isotropic_a_MHz": {"HSE06": 6.43, "DD-PBE0": 4.98, "r²SCAN": 6.72, "PBEsol": 2.69, "PBEsol on the mesh": 2.88}, "core's_part_of_a_in_HSE06_MHz": -8.29, "axial_b_MHz": {"HSE06": 7.75, "DD-PBE0": 6.47, "r²SCAN": 4.78, "PBEsol": 3.7, "PBEsol on the mesh": 3.88}, "principal_values_in_HSE06_MHz": [21.9, -1.68, -0.96], "axis_of_b_in_HSE06": "0.16 0.95 0.28", "quadrupole_coupling_eQVzz/h_MHz": {"HSE06": 1.8, "DD-PBE0": 1.29, "r²SCAN": 0.55, "PBEsol": 0.28, "PBEsol on the mesh": 0.36}, "η_in_HSE06": 0.11}], "agreement_between_methods": {"about": "Each is against HSE06. The overlap is 1 − Σ|s − s′|/Σ(|s| + |s′|) over all atoms, and is 1 where their spins are the same. The counts and the mean are over the shells above that have a principal value of 5 MHz or more in HSE06, and the mean is of the changes' sizes, in the principal value whose axis lies nearest to that of HSE06's largest.", "DD-PBE0": {"overlap_of_the_atoms'_spins": 0.93, "shells_with_the_same_sign_of_a": "8 of 8", "same_strongest_shell": true, "mean_change_in_the_largest_principal_value_percent": 12}, "r²SCAN": {"overlap_of_the_atoms'_spins": 0.83, "shells_with_the_same_sign_of_a": "8 of 8", "same_strongest_shell": true, "mean_change_in_the_largest_principal_value_percent": 19}, "PBEsol": {"overlap_of_the_atoms'_spins": 0.74, "shells_with_the_same_sign_of_a": "8 of 8", "same_strongest_shell": true, "mean_change_in_the_largest_principal_value_percent": 47}}, "host_crystal": {"space_group": "P6_3mc", "primitive_cell_Å": ["3.1839 0.0000 0.0000", "-1.5920 2.7574 0.0000", "0.0000 0.0000 5.1846"], "supercell_matrix": [[3, -1, 1], [-2, -3, 2], [1, -2, -2]], "nearest_image_Å": 12.6}, "run_times": ["a rough start in PBEsol or PBEsol+U, an HSE06 relaxation, and the couplings in HSE06 and then in the three other methods, and in PBEsol on a mesh, in VASP (156 atoms): 12,662 s on 32 vCPUs (AMD EPYC).", "an HSE06 relaxation and hyperfine couplings in VASP, with no result as it passed its time limit: 60,004 s on 32 vCPUs (Intel Xeon)."]}